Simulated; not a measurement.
{"formula": "C18H12FeN5O3", "space_group": "P2_1", "property": "orbital make-up of the electronic states", "method": {"name": "r²SCAN+rVV10, with Löwdin's projections of the states", "program": "our DFT code", "known_error": "In our tests on 61 crystals, our DFT code and VASP agreed within 0.05 eV on a centre and 1 point on a share nine times in ten, but another choice of orbitals often changes a share by 10 to 60% of itself, and typically moves a centre by 0.1 eV, or by 0.3 for an early metal's d and 0.7 for a metal's p."}, "notes": ["Our DFT code projects the states on free atoms' orbitals, made orthogonal by Löwdin's method, and our own script averages over energy, so counts and shares are approximate.", "A shell's centre is the mean energy of the middle 80% of its filled states, over all its element's atoms, and its marks are the means around their 10% and 90% points. Its count includes its share of the bonds, so a formally empty shell has one too.", "What a shell has below the lowest energy that is counted, as in the 2s bands of N, O and F, is left out, so its count can be short.", "Energies are from the valence-band top, and states are counted down to −12 eV. A shell may have gaps between its marks, so its centre is a mean and needn't be a level. Weight in a distant band can pull a mark far out, and the centre too.", "The shares of the highest filled and the lowest empty state are means over any states that are degenerate with them. Those within 0.3 eV can differ, since a flatter band nearby can outweigh that state.", "The rest of the states lies in shells that aren't named, such as most elements' outer s, or in no orbital, as between the atoms. Most metals' empty p shells aren't projected on, so their neighbours' counts and shares take in part of that weight.", "The remaining notes are on the crystal's structure and ground state.", "Without a U, the gap in r²SCAN+rVV10 of a compound with moments on an open d shell can be several times too narrow.", "r²SCAN+rVV10 can choose the wrong magnetic order, or give one to a crystal that really has none."], "caution": "The crystal's structure or ground state is in some doubt; see the notes after the results.", "values": {"filled_shells": {"Fe 3d": {"electrons_per_atom": 6.4, "centre_eV": -1.95, "lower_mark_eV": -6.0, "upper_mark_eV": -0.4}, "C 2p": {"electrons_per_atom": 2.5, "centre_eV": -5.57, "lower_mark_eV": -9.3, "upper_mark_eV": -2.0}, "O 2p": {"electrons_per_atom": 4.4, "centre_eV": -4.47, "lower_mark_eV": -8.0, "upper_mark_eV": -1.3}, "N 2p": {"electrons_per_atom": 3.4, "centre_eV": -5.68, "lower_mark_eV": -9.2, "upper_mark_eV": -1.9}, "H 1s": {"electrons_per_atom": 0.6, "centre_eV": -6.5, "lower_mark_eV": -9.6, "upper_mark_eV": -4.0}}, "shares_within_0.3_eV_of_the_valence_band_top_percent": {"C 2p": 32, "N 2p": 25, "Fe 3d": 22, "O 2p": 17, "the rest": 5}, "shares_within_0.3_eV_of_the_conduction_band_bottom_percent": {"C 2p": 34, "Fe 3d": 29, "N 2p": 18, "O 2p": 13, "the rest": 6}, "shares_of_the_highest_filled_state_percent": {"C 2p": 30, "N 2p": 25, "Fe 3d": 23, "O 2p": 16, "the rest": 6}, "shares_of_the_lowest_empty_state_percent": {"C 2p": 37, "Fe 3d": 32, "O 2p": 14, "N 2p": 10, "the rest": 6}, "other_spins_edge_below_the_valence_band_top_eV": 0.36, "other_spins_edge_above_the_conduction_band_bottom_eV": 0.16, "top_and_bottom_have_opposite_spins": true}, "structure": {"cell": {"a": 6.842, "b": 12.518, "c": 8.927, "beta": 95.46}, "sites": [["Fe", "2a", 0.1689, -0.0007, 0.015], ["C", "2a", -0.0038, 0.1367, 0.7502], ["C", "2a", 0.0398, 0.5731, 0.5035], ["C", "2a", 0.0338, 0.9755, 0.5498], ["C", "2a", 0.0595, 0.6546, 0.401], ["C", "2a", 0.0891, 0.9641, 0.7021], ["C", "2a", 0.1651, 0.8606, 0.7664], ["C", "2a", 0.216, 0.2367, 0.0882], ["C", "2a", 0.2769, 0.3206, 0.183], ["C", "2a", 0.3016, 0.7901, 0.0093], ["C", "2a", 0.3178, 0.6819, 0.976], ["C", "2a", 0.3527, 0.1136, 0.2591], ["C", "2a", 0.3768, 0.8296, 0.1522], ["C", "2a", 0.3766, 0.299, 0.3222], ["C", "2a", 0.4107, 0.6139, 0.0839], ["C", "2a", 0.4064, 0.9996, 0.2885], ["C", "2a", 0.4167, 0.193, 0.3593], ["C", "2a", 0.4752, 0.761, 0.2569], ["C", "2a", 0.4901, 0.653, 0.2223], ["O", "2a", 0.1045, 0.4124, 0.8232], ["O", "2a", 0.1759, 0.7803, 0.6881], ["O", "2a", 0.5012, 0.9711, 0.4059], ["N", "2a", 0.0382, 0.4727, 0.9068], ["N", "2a", 0.0732, 0.0442, 0.8022], ["N", "2a", 0.2167, 0.8703, 0.9161], ["N", "2a", 0.2499, 0.1347, 0.1253], ["N", "2a", 0.3422, 0.9385, 0.1683], ["H", "2a", 0.0264, 0.6979, 0.168], ["H", "2a", 0.0486, 0.9077, 0.4765], ["H", "2a", 0.0844, 0.5859, 0.6218], ["H", "2a", 0.12, 0.7309, 0.4384], ["H", "2a", 0.1405, 0.2524, -0.0212], ["H", "2a", 0.2447, 0.4017, 0.1466], ["H", "2a", 0.2595, 0.6526, 0.8671], ["H", "2a", 0.4224, 0.5296, 0.0578], ["H", "2a", 0.4252, 0.363, 0.3988], ["H", "2a", 0.4382, 0.099, 0.6947], ["H", "2a", 0.4623, 0.2932, 0.6371], ["H", "2a", 0.5021, 0.1695, 0.4623]], "relaxed_in": "r²SCAN+rVV10", "starting_structure": "a measured one from the Crystallography Open Database"}, "ground_state": {"method": "r²SCAN+rVV10", "program": "our DFT code", "energy_above_hull_meV_per_atom": 259, "magnetic_order": "ferromagnetic", "kind_of_order_is_decided_in_this_method": false}, "notes_on_the_results": {"notes": ["The remaining notes are on the crystal's structure and ground state.", "The magnetic order is undecided, since the lowest states are too close to rank with confidence."]}, "run_times": {"this_property": ["Our DFT code, r²SCAN+rVV10 single point with density of states (78 atoms, 36 k-points, 280-point k-mesh for the density of states, spin-polarised): 10 min on 16 vCPUs (AMD EPYC)."]}}